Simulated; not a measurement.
{"formula": "TiAu4", "space_group": "I4/m", "property": "shifts of the vibrations at Γ with pressure", "method": {"name": "harmonic modes at Γ, from force constants by displacements in r²SCAN, in cells with 2% less and more volume, with the shape and atoms relaxed, in the same magnetic order", "program": "The DFT code, with our own scripts for the modes and their slopes", "known_error": "In our only test on a metal, Sb, the slope was nearly twice the measured one, while in 14 insulators without moments, half of 62 measured slopes, all under 10 cm⁻¹ per GPa, were met within 0.4."}, "notes": ["A Grüneisen parameter is −d ln ν/d ln V, and a slope is that times the frequency over the bulk modulus, both at zero pressure and 0 K.", "In our tests, two codes' Grüneisen parameters differed by up to 0.15 for lines above 170 cm⁻¹, and mostly by up to 0.4 for those from 90 to 150, and none under 90 was compared. For a line near 90 cm⁻¹ that pressure softens fast, they were −5.9 and −4.4.", "The k-points can move a metal's low modes far: in our tests a denser mesh raised one by half in one metal, and made a large imaginary one real in another.", "The values leave out spin–orbit coupling."], "caution": "Some of these results are doubtful; see the notes after them.", "structure": {"cell": {"a": 6.51, "c": 4.008}, "sites": [["Ti", "2a", 0, 0, 0], ["Au", "8h", 0.206, 0.3947, 0]], "relaxed_in": "r²SCAN", "starting_structure": "a calculated one from the Materials Project"}, "values": {"highest_mode_slope_cm-1_per_GPa": 2.6, "highest_mode_gruneisen_parameter": 1.99, "least_gruneisen_parameter_of_modes_from_50_cm-1": 1.99, "modes": [{"frequency_cm-1": 67, "symmetry": "Bg", "allowed_in": "Raman", "gruneisen_parameter": 3.8, "slope_cm-1_per_GPa": 1.6, "kinetic_energy_and_motion": "Au 100%"}, {"frequency_cm-1": 93, "symmetry": "Bu", "allowed_in": "neither Raman nor infrared", "gruneisen_parameter": 3.7, "slope_cm-1_per_GPa": 2.2, "kinetic_energy_and_motion": "Au 100%"}, {"frequency_cm-1": 96, "symmetry": "Ag", "allowed_in": "Raman", "gruneisen_parameter": 2.2, "slope_cm-1_per_GPa": 1.3, "kinetic_energy_and_motion": "Au 100%"}, {"frequency_cm-1": 107, "symmetry": "Eu", "allowed_in": "infrared", "gruneisen_parameter": 2.5, "slope_cm-1_per_GPa": 1.7, "kinetic_energy_and_motion": "Au 95%"}, {"frequency_cm-1": 116, "symmetry": "Eg", "allowed_in": "Raman", "gruneisen_parameter": 2.7, "slope_cm-1_per_GPa": 2.0, "kinetic_energy_and_motion": "Au 100%"}, {"frequency_cm-1": 126, "symmetry": "Ag", "allowed_in": "Raman", "gruneisen_parameter": 3.0, "slope_cm-1_per_GPa": 2.4, "kinetic_energy_and_motion": "Au 100%"}, {"frequency_cm-1": 148, "symmetry": "Bg", "allowed_in": "Raman", "gruneisen_parameter": 2.4, "slope_cm-1_per_GPa": 2.3, "kinetic_energy_and_motion": "Au 100%"}, {"frequency_cm-1": 191, "symmetry": "Eu", "allowed_in": "infrared", "gruneisen_parameter": 2.58, "slope_cm-1_per_GPa": 3.1, "kinetic_energy_and_motion": "Ti 89%"}, {"frequency_cm-1": 205, "symmetry": "Au", "allowed_in": "infrared", "gruneisen_parameter": 1.99, "slope_cm-1_per_GPa": 2.6, "kinetic_energy_and_motion": "Ti 94%"}], "bulk_modulus_GPa": 157, "percent_change_of_axes_for_1_percent_of_volume": {"a": 0.35, "c": 0.3}}, "ground_state": {"method": "r²SCAN", "program": "dft", "energy_above_hull_meV_per_atom": 0, "magnetic_order": "antiferromagnetic"}, "notes_on_the_results": {"notes": ["If it's really a metal, free electrons largely hide the infrared lines.", "A separate calculation of its harmonic spectrum, by frozen waves, found no imaginary mode at its own wavevectors.", "The remaining notes are on the crystal's structure and ground state.", "Learned potentials relaxed some other structures of this formula and put them higher, and DFT didn't calculate them, so one may still be lower.", "Only some starts reach its moments, and DFT often gives such a metal moments that the real one lacks, so this one's may not be real."]}, "run_times": {"this_property": ["r²SCAN relaxation in a fixed cell, 7 runs (10 atoms, 504 k-points, spin-polarised): from 13 s (1 step) to 31 s (3 steps) on 16 vCPUs (AMD EPYC), summing to 2.3 min.", "r²SCAN finite-difference Γ-point phonons with their ground state, 3 runs (10 atoms, 504 k-points, spin-polarised): 10 to 12 min each on 16 vCPUs, summing to 33 min.", "Together these used 9.5 vCPU-hours."]}}